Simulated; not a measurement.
{"formula": "La4SbP3", "space_group": "Pmmm", "property": "electric field gradients and quadrupole couplings", "method": {"name": "r²SCAN+rVV10", "program": "dft", "known_error": "In our tests on 74 crystals, 83 quadrupole couplings of various elements lay typically 10% from the measured ones, and within 25% four times in five, though small ones can be far off."}, "notes": ["The gradients are for atoms at rest. Vzz is the tensor's principal value of largest size. A coupling is the size of eQVzz/h, for the isotope's tabulated quadrupole moment Q (Stone, IAEA, INDC(NDS)-0833, 2021). A site's number counts its element's sites in the structure's order.", "Spin–orbit coupling is left out, which can move the gradients at and beside Sb. In our tests it moved some heavy elements' by next to nothing, and Bi's in Bi₂Se₃ by over half."], "caution": "Some of these results are doubtful; see the notes after them.", "values": {"sites": {"La1": {"Vzz_1e21_V_per_m2": -2.94, "asymmetry": 0.38, "isotope": "139La", "quadrupole_coupling_size_MHz": 14.6, "highest_NQR_line_MHz": 3.09}, "La2": {"Vzz_1e21_V_per_m2": 2.77, "asymmetry": 0.18, "isotope": "139La", "quadrupole_coupling_size_MHz": 13.8, "highest_NQR_line_MHz": 2.95}, "La3": {"Vzz_1e21_V_per_m2": 1.59, "asymmetry": 0.59, "isotope": "139La", "quadrupole_coupling_size_MHz": 7.93, "highest_NQR_line_MHz": 1.64}, "Sb": {"Vzz_1e21_V_per_m2": -2.72, "asymmetry": 0.82, "Vzz_axis": "along b (towards a neighbouring La)", "isotope": "121Sb", "quadrupole_coupling_size_MHz": 35.7, "highest_NQR_line_MHz": 9.74}, "P1": {"Vzz_1e21_V_per_m2": 0.93, "asymmetry": 0.21}, "P2": {"Vzz_1e21_V_per_m2": 0.35, "asymmetry": 0.36}}}, "structure": {"cell": {"a": 4.346, "b": 6.196, "c": 8.754}, "sites": [["La", "1a", 0, 0, 0], ["La", "1c", 0, 0, 0.5], ["La", "2t", 0.5, 0.5, 0.2664], ["Sb", "1e", 0, 0.5, 0], ["P", "1g", 0, 0.5, 0.5], ["P", "2s", 0.5, 0, 0.2536]], "relaxed_in": "r²SCAN+rVV10", "starting_structure": "a calculated one from the Alexandria database"}, "ground_state": {"method": "r²SCAN+rVV10", "program": "dft", "energy_above_hull_meV_per_atom": 46, "magnetic_order": "none"}, "notes_on_the_results": {"notes": ["By Löwdin's projections, Sb's p orbital along the axis of Vzz holds 1.28 electrons, and the two across it 1.29 each on average. These counts move charge from anions to cations, so they compare only between sites with like neighbours, and to about 0.03 electron. In our tests an imbalance of under 0.2 electron followed the gradient poorly.", "At La1, La2, La3, P1 and P2, a coarser mesh of k-points may change the gradient by up to a quarter, or by 0.04 × 10²¹ V/m² where it is small.", "Where the asymmetry is near 1, Vzz's sign and axis say little.", "The remaining notes are on the crystal's structure and ground state.", "The ground state's bands, in r²SCAN+rVV10, touch or overlap only slightly, and that functional can close a real gap."]}, "run_times": {"this_property": ["r²SCAN+rVV10 single point with electric field gradients, 2 runs (8 atoms): 11 s (864 k-points) and 17 s (1,680 k-points) on 16 vCPUs (AMD EPYC).", "r²SCAN+rVV10 single point (8 atoms, 360 k-points): 36 s on 4 vCPUs (AMD EPYC).", "Together these used 9.9 vCPU-minutes."]}}